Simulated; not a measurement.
{"property": "XPS core-level shifts at a defect", "host": "hafnon, HfSiO₄", "formula": "HfSiO4", "space_group": "I4_1/amd", "defect": "Ge on a site of Hf", "symbol": "Ge_Hf(0)", "charge": 0, "series": ["Core-level shifts of the host's atoms around a guest on a site of Hf in hafnon, HfSiO₄"], "method": "Every value is calculated by DFT, and not measured, in the plane-wave PAW program VASP 6.6.1. The cell has 180 sites, on a lattice from r²SCAN in our DFT code, with one mean-value k-point, a cutoff of 410 eV, a finer grid for the density than usual and the PAW files Ge_d_GW, Hf_sv_GW, O and Si_GW. The start is the lowest state of this charge in an earlier search of many sites, shapes and spins, in r²SCAN and HSE06. Its relaxation is in the meta-GGA r²SCAN, as a closed shell. That state's bonds, charges and core levels are used to choose at most three atoms, within 5.5 Å of the defect. On that structure, r²SCAN, the screened hybrid HSE06 and the GGA PBEsol give each one's binding energy as the difference of two total energies (ΔSCF), without and with a whole core hole. Its electron leaves the cell, the valence electrons relax, and the atoms and the other core electrons are held. The hole has no spin, and there is no spin–orbit coupling. Such an energy holds a constant of the PAW file, so only its shift is given, from a reference in the same supercell. Our own code aligns each cell with the perfect one by its far atoms' core levels, and takes out the potential of a charged defect's images, as Kumagai and Oba's point charges (Phys. Rev. B 89, 195205) in the crystal's calculated static permittivity. Bader charges are from critic2, with the smooth valence density summed in the whole density's basins, so they can differ from all-electron ones. The warm-ups start from neutral atoms' density, which in a charged cell draws a harmless warning from VASP's mixer (BRMIX).", "definitions": "A positive shift is to a higher binding energy. It's that between two peaks of one sample, with one Fermi level, in the limit of few defects. A defect that moves the Fermi level also moves all the peaks together, which isn't counted. A charged defect's own potential is counted, with no screening by free carriers or by a nearby defect of the other sign. The initial-state part is from the Kohn–Sham core level in the ground state, and the screening part is the rest, which is negative where the electrons screen the hole better than at the reference. The final state is the one that an SCF with a closed shell reached, and there are no satellites, widths or intensities. Few atoms lie beside a dilute defect, so a shift doesn't show that its peak could be seen. A small v is a vacancy.", "lab_check": "This method missed its lab check, whose mark was a mean miss of 25%. On 36 shifts of a host's atom with one or two known bonds changed, r²SCAN's mean miss was 0.63 eV, or 56% of the measured shifts' mean size (59% in HSE06 and 52% in PBEsol). Of the 34 that were measured at 0.3 eV or more, it gave 33 the right sign and 1 almost no shift, but it gave the smaller shift of Si–H in silicon the wrong sign. All are lines of O, C, Si, Ge or As, so no metal's line was checked, and none was measured at a lone defect in a bulk crystal. They are of the same bond at a surface, at an interface or in a film, where its strain, screening and charge differ. Our shift was too large in 13 of the 14 where our defect was charged (mostly O–H), and too small in 15 of the 22 where it was neutral. On 6 shifts between two forms of a guest, mostly in heavily doped or implanted samples, r²SCAN's mean miss was 2.55 eV (89%), with every sign right. Most of that miss is from two shifts in SiO₂ between forms of opposite charge, which it made about 2.5 times too large.", "known_error": "In our tests in r²SCAN, a cell about twice as large moved 35 shifts at 16 charged defects by a mean 0.02 eV (1.5% of their mean size) and at most 0.08, and 12 shifts at 6 neutral ones by a mean 0.04 eV (6%) and at most 0.15, at a deep defect in silicon. A cutoff of 600 eV with harder PAW files for the light elements moved 20 shifts by a mean 0.01 eV (0.7%). Like atoms' core levels in the perfect cells differ by up to 0.04 eV, and mostly by under 0.01, so a shift of under 0.1 eV means little. Searching 47 defects again, with three times the random moves, found a state that was over 0.1 eV lower at 5 of their 154 stable charges (3%), all in oxides.", "notes": ["Ge's own line isn't given, as this defect is the reference for Ge's other forms in this crystal.", "In our tests on a few gas molecules, the frozen core of this PAW file for Si made Si 2p shifts about 10% larger than all-electron ΔSCF's in PySCF with bonds to F or Cl, and about 20% with bonds to O."], "lines": [{"line": "O 1s", "atom": "O2", "which": "the O whose bonds the defect changes most, or one of several such, which is on or near a site of its own, 1.9 Å from the nearest part of the defect", "neighbours_in_r²SCAN": "1 Si at 1.66 Å, 1 Ge at 1.92 Å and 1 Hf at 2.35 Å", "Bader_charge_in_r²SCAN_e": -1.45, "against": "the line of O in the perfect crystal", "shift_eV": {"r²SCAN": 0.42, "HSE06": 0.43, "PBEsol": 0.38}, "agreement_between_methods": "The three methods agree on the sign. They span 0.05 eV, or 12% of their mean size.", "parts_in_r²SCAN_eV": {"initial_state": 0.62, "screening": -0.2}, "alignment_and_images_included_in_r²SCAN_eV": -0.07, "reference_sites_in_r²SCAN": [{"neighbours": "1 Si at 1.62 Å and 2 Hf at 2.12 to 2.26 Å", "Bader_charge_e": -1.49}]}, {"line": "O 1s", "atom": "O9", "which": "of the O at and around the defect, the one with the largest initial-state shift, which is on or near a site of its own, 2.7 Å from the nearest part of the defect", "neighbours_in_r²SCAN": "1 Si at 1.60 Å and 1 Hf at 2.02 Å", "Bader_charge_in_r²SCAN_e": -1.48, "against": "the line of O in the perfect crystal", "shift_eV": {"r²SCAN": -0.77, "HSE06": -0.8, "PBEsol": -0.75}, "agreement_between_methods": "The three methods agree on the sign. They span 0.05 eV, or 6% of their mean size.", "parts_in_r²SCAN_eV": {"initial_state": -0.71, "screening": -0.06}, "alignment_and_images_included_in_r²SCAN_eV": -0.07, "reference_sites_in_r²SCAN": [{"neighbours": "1 Si at 1.62 Å and 2 Hf at 2.12 to 2.26 Å", "Bader_charge_e": -1.49}]}, {"line": "Si 2p", "atom": "Si11", "which": "of the Si at and around the defect, the one with the largest initial-state shift, which is on or near a site of its own, 3.3 Å from the nearest part of the defect", "neighbours_in_r²SCAN": "4 O at 1.60 to 1.64 Å", "Bader_charge_in_r²SCAN_e": 3.22, "against": "the line of Si in the perfect crystal", "shift_eV": {"r²SCAN": -0.5, "HSE06": -0.52, "PBEsol": -0.48}, "agreement_between_methods": "The three methods agree on the sign. They span 0.04 eV, or 8% of their mean size.", "parts_in_r²SCAN_eV": {"initial_state": -0.49, "screening": -0.01}, "alignment_and_images_included_in_r²SCAN_eV": -0.07, "reference_sites_in_r²SCAN": [{"neighbours": "4 O at 1.62 Å", "Bader_charge_e": 3.21}]}], "structure_in_r²SCAN": {"shape": "One Ge lies on an 8-fold site of Hf, with 6 O at 1.92 to 2.04 Å.", "largest_force_eV_per_Å": 0.02, "triplet_above_the_closed_shell_at_this_structure_and_k_point_eV": 4.1, "nearest_and_most_shifted_atoms": {"columns": "atom, x, y and z (Å from the defect's middle), Bader charge (e), and initial-state shift (eV; Hf 4f, O 1s and Si 2p) from its own site in the perfect crystal, or for one of the defect's own atoms from its reference", "rows": ["Ge1 0.000 0.000 0.000 +2.54 –", "O2 1.916 0.000 0.118 -1.45 +0.62", "O3 -1.916 0.000 0.118 -1.45 +0.62", "O4 -0.001 1.887 -0.657 -1.45 +0.49", "O5 0.001 -1.888 -0.657 -1.45 +0.49", "O6 -0.003 1.192 1.658 -1.47 +0.44", "O7 0.003 -1.192 1.658 -1.47 +0.43", "O8 1.280 0.003 -2.342 -1.48 -0.71", "O9 -1.281 -0.004 -2.343 -1.48 -0.71", "Si10 0.000 0.000 2.769 +3.21 +0.20", "Si11 0.000 0.000 -3.300 +3.22 -0.49", "Si12 3.176 -0.004 1.199 +3.21 +0.24", "Si13 -3.176 0.004 1.199 +3.21 +0.24", "Hf14 0.003 -3.272 1.217 +2.74 +0.03", "Hf15 -0.004 3.273 1.217 +2.74 +0.03", "Si16 -0.002 3.122 -1.764 +3.21 +0.28"]}, "primitive_cell_Å": ["3.2906 3.2906 2.9854", "-3.2906 -3.2906 2.9854", "3.2906 -3.2906 -2.9854"], "supercell_matrix": [[3, 1, 1], [-1, 0, 2], [-2, -3, -2]], "nearest_image_Å": 13.7}, "run_times": ["r²SCAN relaxation in VASP, with core levels and a triplet's single point (180 atoms): 3,834 s on 16 vCPUs (AMD EPYC).", "r²SCAN relaxation of the perfect cell in VASP, with core levels (180 atoms): 762 s on 16 vCPUs (AMD EPYC).", "r²SCAN single point in VASP, and its Bader charges in critic2, 2 runs (180 atoms): 423 to 694 s each on 16 vCPUs (AMD EPYC, Intel Xeon).", "r²SCAN single points without a core hole and with each, in VASP, from a semilocal warm-up, 3 runs (180 atoms): 661 to 1,454 s each on 16 vCPUs (AMD EPYC).", "HSE06 single point without a core hole, in VASP, from a semilocal warm-up, 2 runs (180 atoms): 2,244 to 3,407 s each on 16 vCPUs (AMD EPYC, Intel Xeon).", "HSE06 single point with a core hole, in VASP, from a semilocal warm-up, 5 runs (180 atoms): 1,845 to 4,142 s each on 16 vCPUs (AMD EPYC, Intel Xeon).", "PBEsol single points without a core hole and with each, in VASP, from a semilocal warm-up, 3 runs (180 atoms): 235 to 1,088 s each on 16 vCPUs (AMD EPYC).", "PBEsol single point without a core hole, in VASP, from a semilocal warm-up (180 atoms): 253 s on 16 vCPUs (AMD EPYC)."]}